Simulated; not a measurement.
{"formula": "YWO4", "space_group": "Cmmm", "property": "surface energy and band edges", "of": {"face": "(1 3 1)", "termination": "O, with YWO2 at 0.51 Å beneath it as cut"}, "method": {"name": "r²SCAN+U (U = 3 eV on W) on a slab, with HSE06 for the band edges that are marked so", "program": "dft", "known_error": "Magnets with a gap are untested, and on ten faces of other crystals ionisation energies were on average 0.8 eV too low in r²SCAN and 0.4 eV off in HSE06, and up to 1.7 and 1.1 too low. No slab in those tests had a U."}, "notes": ["Those differ slightly, which adds to the error of any difference between the runs, and can by itself fail a check.", "The slab was started in the crystal's magnetic order, and no other was tried at the face.", "The band edges are the crystal's own, and leave out the face's states in the gap.", "The moments are sizes, for each element's outermost atoms, however deep those lie. Each is within a sphere whose radius is about 0.4 of its atom's shortest bond, so a change in that bond at the face changes the value by that alone.", "The cut breaks 9.3 Y–O (2.24 to 2.26 Å) and 4.7 W–O (2.06 Å) bonds per nm², for the two new faces together.", "In the slab's middle, the orbitals that have a U started from the crystal's own filling. Near its faces they went on from a thinner slab's, which had started from that too. The free atoms were slightly shaken. The outer ions' other fillings weren't searched, and one may lie lower.", "The slab is bare and stoichiometric. A learned potential (PET-OMat) chose its cut and starting positions, from which r²SCAN+U relaxed it, with its middle held. A reconstruction may have been missed.", "The values leave out spin–orbit coupling.", "The remaining notes are on the crystal's structure and ground state.", "The gap in r²SCAN+U may be too narrow, but a U on Mo or W can also open a gap in a crystal that is really a metal.", "The magnetic orders were compared without spin–orbit coupling, which is strong on W, and can change which is lowest.", "r²SCAN+U can choose the wrong magnetic order, or give one to a crystal that really has none.", "A U can give moments to a compound with one d electron that really has none, as it does the metal SrVO₃, and VO₂, whose ions really pair."], "caution": "Some of these results are doubtful; see the notes after them.", "structure": {"cell": {"a": 6.79, "b": 6.983, "c": 3.308}, "sites": [["Y", "2a", 0, 0, 0], ["W", "2c", 0.5, 0, 0.5], ["O", "4h", 0.2215, 0, 0.5], ["O", "4i", 0, 0.3241, 0]], "relaxed_in": "r²SCAN+U (U = 3 eV on W)", "starting_structure": "a calculated one from the Alexandria database", "slab": {"atoms": 216, "thickness_A": 16.5, "surface_cell": {"a": 7.55, "b": 22.69, "gamma": 87.1}}}, "values": {"surface_energy_J_per_m2": 1.14, "ionisation_energy_eV": 5.07, "electron_affinity_eV": 3.17, "ionisation_energy_hse06_eV": 4.8, "electron_affinity_hse06_eV": 3.06, "gap_at_face_eV": 1.17, "filled_surface_states_above_valence_top_eV": 0.73, "tensile_surface_stress_averaged_over_directions_N_per_m": 1.6, "outer_atoms_move_out_from_slab_middle_A": {"O": 0.27}, "moment_within_spheres_of_topmost_atoms_μB": {"W": 0.36}, "their_moment_within_spheres_in_the_crystal_μB": {"W": 0.44}}, "ground_state": {"method": "r²SCAN+U", "program": "dft", "energy_above_hull_meV_per_atom": 74, "magnetic_order": "antiferromagnetic"}, "notes_on_the_results": {"notes": ["In HSE06 the crystal and the slab may have their open shells in different states, so its band edges are less sure.", "The remaining notes are on the crystal's structure and ground state.", "Another structure of this formula, one built by analogy in space group P2/c, lies 70 meV per atom below the crystal.", "A U works against bonds between atoms of Mo or W, and favours moments in their place. In this crystal, atoms of Mo or W have moments, and their polyhedra share edges or faces. Not all such neighbours really bond. But if these do, their moments, their couplings and the gap may be false, and a form with shorter bonds may be more stable. An oxide may also seem much more stable than it is: of 36 with such moments, the U lowered the energy above the hull in 28, and by over 100 meV per atom in 11."]}, "run_times": {"this_property": ["The learned potential PET-OMat, first guess at the structure, which DFT may not use (24 atoms): 8 s on 4 vCPUs (AMD EPYC).", "The learned potential PET-OMat, screening and relaxations of candidate slabs, 5 runs: from 10 s (at most 96 atoms) to 12 min (at most 200 atoms, 8 faces) on 16 vCPUs, summing to 22 min.", "r²SCAN+U relaxation in a fixed cell, 9 runs (spin-polarised): from 35 s (24 atoms, 42 k-points, 6 steps) to 9.4 min (144 atoms, 6 k-points, cell with vacuum, 7 steps) on 16 vCPUs (AMD EPYC), summing to 27 min.", "r²SCAN+U relaxation in a fixed cell (216 atoms, 3 k-points, spin-polarised, cell with vacuum, 8 steps): 7.0 min on 32 vCPUs (AMD EPYC).", "r²SCAN+U single point, 3 runs (24 atoms, spin-polarised): from 23 s (42 k-points) to 31 s (54 k-points) on 4 vCPUs (AMD EPYC), summing to 80 s.", "r²SCAN+U single point, 10 runs (spin-polarised): from 14 s (24 atoms, 135 k-points) to 4.7 min (216 atoms, 3 k-points, cell with vacuum) on 16 vCPUs (AMD EPYC), summing to 16 min.", "r²SCAN+U single point with band energies, 3 runs (spin-polarised, cell with vacuum): from 2.3 min (48 atoms, 45 k-points, bands at 38 k-points) to 14 min (216 atoms, 3 k-points, bands at 11 k-points) on 16 vCPUs (AMD EPYC), summing to 26 min.", "r²SCAN+U single point with band energies (24 atoms, 30 k-points, bands at 1 k-point, spin-polarised): 25 s on 4 vCPUs (AMD EPYC).", "HSE06 single point with band energies (24 atoms, 30 k-points, bands at 4 k-points, spin-polarised): 52 s on 16 vCPUs (AMD EPYC).", "PBEsol+U single point, 2 runs (24 atoms, 18 k-points, spin-polarised): 9 to 23 s each on 4 vCPUs (Intel Xeon).", "PBEsol+U search for the lowest filling of the orbitals (24 atoms, 18 k-points, spin-polarised, light settings): 56 s on 4 vCPUs (Intel Xeon Platinum 8488C).", "HSE06 single point with band energies (24 atoms, 30 k-points, bands at 4 k-points, spin-polarised): 3.3 min on 16 vCPUs (AMD EPYC).", "HSE06 single point (24 atoms, 15 k-points, spin-polarised, cell with vacuum): 21 min on 16 vCPUs (AMD EPYC).", "HSE06 single point, 2 runs (2 k-points, spin-polarised, cell with vacuum): 49 min (96 atoms) and 4.2 h (144 atoms) on 32 vCPUs.", "Together these used 197 vCPU-hours.", "These runs were for 3 cuts of its faces together."]}}